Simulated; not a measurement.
{"formula": "LaNbRu", "space_group": "P4/nmm", "property": "orbital make-up of the electronic states", "method": {"name": "r²SCAN, with Löwdin's projections of the states", "program": "our DFT code", "known_error": "In our tests on 61 crystals, our DFT code and VASP agreed within 0.05 eV on a centre and 1 point on a share nine times in ten, but another choice of orbitals often changes a share by 10 to 60% of itself, and typically moves a centre by 0.1 eV, or by 0.3 for an early metal's d and 0.7 for a metal's p."}, "notes": ["Our DFT code projects the states on free atoms' orbitals, made orthogonal by Löwdin's method, and our own script averages over energy, so counts and shares are approximate.", "A shell's centre is the mean energy of the middle 80% of its filled states, over all its element's atoms, and its marks are the means around their 10% and 90% points. Its count includes its share of the bonds, so a formally empty shell has one too.", "Energies are from the Fermi level, and states are counted down to −12 eV, or −17 for La 5d and Nb 4d. A shell may have gaps between its marks, so its centre is a mean and needn't be a level. Weight in a distant band can pull a mark far out, and the centre too.", "Densities of states are of both spins, and are converged to about 5%, except beside narrow peaks and in dips. Those at the Fermi level are averaged over about 0.1 eV, so beside a steep edge they take in its tail.", "The rest of the states lies in shells that aren't named, such as most elements' outer s, or in no orbital, as between the atoms. Most metals' empty p shells aren't projected on, so their neighbours' counts and shares take in part of that weight.", "The d shell of La is wide enough to take in part of the neighbours' states, so its weight in the filled states and at the Fermi level can be too high.", "The f shell of La is empty in the free atom, so its count is mixed in from other states, and its weight in the filled states and at the Fermi level depends much on the projection."], "structure": {"origin_choice": 2, "cell": {"a": 4.561, "c": 6.667}, "sites": [["La", "2c", 0.25, 0.25, 0.3666], ["Nb", "2a", 0.75, 0.25, 0], ["Ru", "2c", 0.25, 0.25, 0.8185]], "relaxed_in": "r²SCAN", "starting_structure": "a calculated one from the Open Quantum Materials Database"}, "values": {"filled_shells": {"La 5d": {"electrons_per_atom": 2.2, "centre_eV": -1.7, "lower_mark_eV": -3.6, "upper_mark_eV": -0.2}, "La 4f": {"electrons_per_atom": 0.1, "centre_eV": -1.58, "lower_mark_eV": -3.2, "upper_mark_eV": -0.1}, "Nb 4d": {"electrons_per_atom": 4.1, "centre_eV": -2.38, "lower_mark_eV": -3.8, "upper_mark_eV": -0.5}, "Ru 4d": {"electrons_per_atom": 7.3, "centre_eV": -2.55, "lower_mark_eV": -3.6, "upper_mark_eV": -1.3}}, "states_at_the_fermi_level_per_eV_per_atom": 1.0, "mean_states_per_eV_per_atom_in_ranges_from_the_fermi_level": {"−1.5 to 0 eV": 0.85, "−0.3 to 0 eV": 1.03, "0 to 0.3 eV": 0.86, "0 to 1.5 eV": 1.01}, "shares_at_the_fermi_level_percent": {"La 5d": 34, "Nb 4d": 31, "Ru 4d": 14, "La 4f": 4, "the rest": 17}, "states_at_the_fermi_level_per_eV_per_atom_of_its_element": {"La 5d": 1.03, "La 4f": 0.11, "Nb 4d": 0.93, "Ru 4d": 0.43}}, "ground_state": {"method": "r²SCAN", "program": "our DFT code", "energy_above_hull_meV_per_atom": 87, "magnetic_order": "none"}, "notes_on_the_results": {"notes": ["Within 1.5 eV of the Fermi level the density of states, per eV and atom and averaged over about 0.1 eV, is highest (1.43) at the upper end of that range. Within 1.5 eV of the Fermi level it is lowest (0.54) at −0.95 eV."]}, "run_times": {"this_property": ["Our DFT code, r²SCAN single point with density of states (6 atoms, 384 k-points, 2,250-point k-mesh for the density of states): 62 s on 4 vCPUs (Intel Xeon)."]}}